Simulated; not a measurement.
{"material": "amorphous SiO₂/largely crystalline HfO₂ with an oxide layer of 75% Li and 25% Pr", "family": "dipole layers between amorphous silica and largely crystalline hafnia", "design": {"dopant": "Pr", "codopant": "Li", "share": 75}, "added_cations_1e14_per_cm2": {"Li": 5.44, "Pr": 1.81}, "method": "Learned potentials made this structure. NEP89 quenched the two films, and PET-MAD relaxed them, and then, with every mass set to 25 u, melted the middle of the stack at 5000 K, held it at 3200 K for 4.5 ps, cooled it to 1400 K in 9 ps and then to 100 K, and relaxed it. r²SCAN in our DFT code at 500 eV (PAW, Γ point, dipole correction) then relaxed it for up to 12 steps, towards 0.12 eV/Å. Atoms tagged 0 stayed where the potentials put them, and those tagged 2 moved as one body. The undoped stacks' and crystalline oxides' values were calculated beforehand in our DFT code, with the same PAW files. A threshold shift is the vacuum step of a blank, which is the same stack with a layer of HfO₂, less this stack's. The learned potential is poor for open 4f shells, so it melted La in place of Pr, and only the DFT relaxation tells the two apart. There Pr is trivalent, with its 4f electrons held in the core, so their levels are left out of the gap.", "check_against_measurements": "This method missed its check: for six elements, differences between mean shifts were 0.32 V off, where 0.25 was allowed and predicting no change gives 0.44. That supports a large change's direction, and not its size. The other quantities are unchecked. No measured shift was compared for Li. No measured shift was compared for Pr.", "limits": "There is no silicon channel, gate metal or fixed charge, and the layer was put at the interface by hand. The potentials have no explicit long-range electrostatics. PET-MAD's energies favour large dipoles more than r²SCAN's do, so it probably exaggerates differences between layers. The slab's free faces can set its gap. The melt's height is fixed by an assumed volume for each oxide, which the added thickness mostly repeats.", "note": "This is one small glass. Its step scatters from glass to glass by 0.6 to 1.2 V, depending on the layer, so only the mean of many is a prediction. A state's shares are as our DFT code divides it among the atoms, and another division would give other shares.", "caution": "Some of these results are doubtful; see the notes after them.", "zero_of_the_shifts": "The blank only adds HfO₂ to HfO₂, which should shift nothing, yet its vacuum step lies 0.26 ± 0.05 V from that of the stack with no layer, for an unknown cause. So the zero of these shifts is unsure by about that much, and those from the blank were mostly more negative than the measured ones.", "threshold_shift_of_all_cells_V": {"mean": -0.906, "standard_error": 0.068, "cells": 128, "mean_from_the_stack_with_no_layer": -0.641}, "r2SCAN": {"vacuum_step_hafnia_less_silica_eV": -1.185, "slab_gap_eV": 4.063, "highest_filled_state_shares": {"Si": 0.0, "O": 0.95, "Hf": 0.03, "Li": 0.01, "Pr": 0.01}, "lowest_empty_state_shares": {"Si": 0.0, "O": 0.41, "Hf": 0.59, "Li": 0.0, "Pr": 0.0}, "threshold_shift_V": -0.732, "largest_force_left_eV_per_angstrom": 0.114, "dopants": {"Li": {"effective_coordination_number": 2.51, "oxygen_bond_angstrom": 1.913, "share_of_its_oxygens_on_Si": 0.85, "share_of_its_oxygens_on_Hf": 0.31}, "Pr": {"effective_coordination_number": 5.47, "oxygen_bond_angstrom": 2.422, "share_of_its_oxygens_on_Si": 0.75, "share_of_its_oxygens_on_Hf": 0.5}}, "Si_O_Si_bridges": 39, "oxygens_on_one_Si": 18, "O_O_bonds": 0}, "structure_from_the_learned_potentials": {"cell_angstrom": [10.5, 10.5, 28.0], "elements": "Si Si O O Si O Si O O O O O Si O O O Si O O O O Si O O Si O O O O O Si O O O O O O Si O O Si O O O Si O O O O O O Si O Si O O O Si O Si Si O Si Si Si Si Si O Si O Si O O O O Hf O Hf O O Hf O O Hf Hf Hf O Hf Hf O Hf O O O O O O O O Hf Hf O O O Hf Hf O Hf O O O O O Hf O O Hf Hf O O O Hf O O O O O Hf O O O Hf Hf O O O O Hf Hf Hf O O O O Li O Li Li O O Li O Li Pr O Li Pr O", "tags": "11101100101010010100111100111001100011101110011100100000011110100000011022212222111112112111122221212221221222112112221111211121112221221121212111111111111111", "positions_angstrom": [[9.384, 7.933, 14.295], [8.931, 5.832, 16.378], [9.465, 7.682, 10.077], [8.092, 8.083, 7.833], [0.141, 2.546, 9.121], [8.826, 9.98, 11.329], [3.524, 4.917, 7.858], [3.116, 3.634, 6.914], [5.908, 9.038, 10.697], [4.098, 6.416, 5.367], [4.056, 2.978, 11.484], [0.769, 2.7, 5.938], [9.824, 8.6, 11.371], [2.774, 8.664, 6.337], [2.64, 6.227, 7.5], [7.578, 1.385, 9.814], [5.498, 5.743, 5.999], [0.071, 3.574, 10.366], [1.29, 6.825, 5.411], [4.812, 10.078, 5.931], [3.789, 7.407, 10.184], [4.72, 3.378, 10.074], [10.458, 6.059, 16.833], [2.273, 1.546, 12.928], [6.309, 0.128, 6.125], [5.06, 5.32, 7.505], [5.018, 5.431, 14.152], [8.647, 6.638, 14.991], [3.615, 4.356, 9.373], [6.863, 2.955, 7.568], [2.055, 2.389, 6.894], [5.102, 1.986, 9.272], [0.385, 8.024, 14.845], [10.346, 6.828, 7.752], [1.585, 2.335, 8.452], [8.13, 5.674, 8.846], [8.445, 9.268, 14.515], [8.88, 0.974, 10.672], [4.578, 0.401, 12.109], [6.619, 6.899, 5.943], [9.597, 3.645, 11.715], [10.368, 3.932, 13.063], [6.419, 6.501, 10.725], [3.594, 10.123, 8.366], [2.75, 7.057, 6.106], [10.173, 1.088, 9.701], [6.193, 4.063, 10.098], [4.853, 7.615, 12.519], [6.418, 1.572, 5.366], [9.166, 7.465, 5.511], [8.989, 2.084, 11.852], [3.431, 10.082, 6.759], [10.021, 4.987, 6.0], [7.791, 7.989, 6.226], [2.642, 0.963, 6.396], [6.151, 4.342, 5.392], [6.517, 0.387, 7.71], [5.142, 1.654, 15.209], [0.871, 8.956, 11.462], [5.21, 7.598, 10.872], [3.832, 1.743, 12.566], [9.66, 3.036, 7.921], [7.3, 5.242, 10.235], [9.029, 7.041, 8.672], [10.364, 6.546, 6.141], [6.956, 3.012, 5.935], [6.589, 1.735, 8.595], [8.534, 3.008, 5.538], [9.867, 3.431, 6.346], [8.394, 4.69, 11.308], [4.648, 6.961, 14.02], [7.341, 9.453, 5.672], [5.963, 7.548, 22.628], [8.356, 9.297, 20.621], [3.156, 0.547, 22.576], [3.512, 4.242, 17.066], [5.634, 2.298, 20.817], [9.772, 0.544, 21.106], [5.963, 0.548, 22.628], [3.106, 9.299, 20.619], [8.023, 0.07, 16.046], [9.23, 1.572, 15.79], [4.879, 0.507, 18.913], [1.42, 2.373, 18.853], [9.045, 2.685, 17.606], [7.107, 9.297, 22.206], [7.356, 3.668, 18.534], [5.765, 2.242, 18.365], [4.521, 7.548, 21.102], [6.725, 9.199, 17.099], [1.942, 7.778, 16.133], [9.271, 7.77, 12.662], [5.731, 7.918, 14.834], [5.634, 5.797, 20.816], [3.105, 2.299, 20.619], [0.714, 0.544, 22.632], [3.105, 5.801, 20.619], [2.664, 3.759, 15.374], [8.404, 4.048, 22.58], [6.46, 5.413, 18.759], [1.859, 5.795, 22.206], [5.963, 4.049, 22.63], [0.384, 9.296, 20.818], [2.524, 6.017, 17.019], [7.108, 5.797, 22.207], [1.859, 2.295, 22.206], [1.541, 9.785, 16.674], [7.108, 2.296, 22.207], [0.713, 4.046, 22.634], [3.154, 4.047, 22.575], [3.788, 8.609, 17.085], [3.314, 2.23, 17.758], [8.355, 2.299, 20.622], [5.452, 7.706, 16.826], [7.869, 6.516, 17.495], [3.155, 7.548, 22.578], [9.771, 7.545, 21.107], [4.522, 4.048, 21.102], [4.651, 2.41, 13.851], [2.19, 4.258, 18.687], [10.12, 3.995, 19.003], [0.987, 5.861, 18.524], [0.383, 5.795, 20.82], [4.886, 4.072, 18.98], [1.936, 0.386, 18.94], [9.689, 7.641, 19.093], [0.383, 2.296, 20.822], [3.355, 0.107, 17.524], [7.406, 1.31, 17.646], [9.963, 0.869, 18.99], [0.715, 7.545, 22.631], [1.86, 9.294, 22.206], [9.771, 4.045, 21.107], [4.038, 0.617, 15.716], [8.404, 7.548, 22.581], [8.404, 0.546, 22.579], [5.348, 5.618, 17.023], [7.907, 8.433, 18.6], [4.523, 0.549, 21.104], [0.454, 9.551, 18.397], [5.634, 9.298, 20.816], [6.044, 7.472, 18.927], [8.355, 5.8, 20.622], [9.197, 9.408, 17.333], [3.794, 4.145, 13.936], [5.421, 2.852, 16.334], [1.62, 0.048, 12.012], [4.708, 10.424, 9.861], [8.624, 4.256, 16.269], [6.468, 0.774, 14.823], [3.161, 8.36, 8.784], [3.181, 7.375, 14.59], [2.343, 7.755, 11.374], [6.395, 9.61, 12.891], [1.523, 7.815, 18.357], [6.198, 4.634, 15.408], [0.798, 2.588, 14.714], [0.586, 2.559, 17.096]]}, "structure_after_r2SCAN": {"cell_angstrom": [10.5, 10.5, 28.0], "elements": "Si Si O O Si O Si O O O O O Si O O O Si O O O O Si O O Si O O O O O Si O O O O O O Si O O Si O O O Si O O O O O O Si O Si O O O Si O Si Si O Si Si Si Si Si O Si O Si O O O O Hf O Hf O O Hf O O Hf Hf Hf O Hf Hf O Hf O O O O O O O O Hf Hf O O O Hf Hf O Hf O O O O O Hf O O Hf Hf O O O Hf O O O O O Hf O O O Hf Hf O O O O Hf Hf Hf O O O O Li O Li Li O O Li O Li Pr O Li Pr O", "tags": "11101100101010010100111100111001100011101110011100100000011110100000011022212222111112112111122221212221221222112112221111211121112221221121212111111111111111", "positions_angstrom": [[9.429, 8.24, 14.219], [8.934, 6.17, 16.296], [9.468, 7.713, 10.058], [8.092, 8.083, 7.833], [0.15, 2.581, 9.118], [8.832, 10.041, 11.281], [3.524, 4.917, 7.858], [3.116, 3.634, 6.914], [5.962, 9.16, 10.594], [4.098, 6.416, 5.367], [3.973, 3.033, 11.416], [0.769, 2.7, 5.938], [9.858, 8.688, 11.296], [2.774, 8.664, 6.337], [2.64, 6.227, 7.5], [7.575, 1.441, 9.824], [5.498, 5.743, 5.999], [0.069, 3.633, 10.339], [1.29, 6.825, 5.411], [4.812, 10.078, 5.931], [3.848, 7.484, 10.109], [4.709, 3.412, 10.048], [10.463, 6.365, 16.738], [2.276, 1.626, 12.948], [6.309, 0.128, 6.125], [5.06, 5.32, 7.505], [5.06, 5.681, 14.074], [8.65, 6.995, 14.933], [3.593, 4.383, 9.366], [6.863, 2.955, 7.568], [2.055, 2.389, 6.894], [5.104, 2.016, 9.262], [0.421, 8.374, 14.778], [10.346, 6.828, 7.752], [1.585, 2.335, 8.452], [8.13, 5.674, 8.846], [8.509, 9.6, 14.365], [8.893, 1.041, 10.658], [4.595, 0.52, 12.124], [6.619, 6.899, 5.943], [9.595, 3.717, 11.684], [10.369, 4.058, 13.012], [6.447, 6.589, 10.686], [3.594, 10.123, 8.366], [2.75, 7.057, 6.106], [10.184, 1.129, 9.694], [6.159, 4.125, 10.109], [4.893, 7.818, 12.422], [6.418, 1.572, 5.366], [9.166, 7.465, 5.511], [9.009, 2.151, 11.833], [3.431, 10.082, 6.759], [10.021, 4.987, 6.0], [7.791, 7.989, 6.226], [2.642, 0.963, 6.396], [6.151, 4.342, 5.392], [6.517, 0.387, 7.71], [5.224, 1.953, 15.093], [0.906, 9.059, 11.337], [5.268, 7.724, 10.784], [3.824, 1.855, 12.55], [9.66, 3.036, 7.921], [7.284, 5.289, 10.23], [9.029, 7.041, 8.672], [10.364, 6.546, 6.141], [6.956, 3.012, 5.935], [6.589, 1.735, 8.595], [8.534, 3.008, 5.538], [9.867, 3.431, 6.346], [8.368, 4.735, 11.308], [4.695, 7.209, 13.928], [7.341, 9.453, 5.672], [6.002, 7.944, 22.487], [8.395, 9.693, 20.48], [3.195, 0.943, 22.434], [3.546, 4.61, 16.91], [5.673, 2.694, 20.676], [9.812, 0.94, 20.965], [6.002, 0.944, 22.487], [3.145, 9.694, 20.477], [8.085, 0.429, 15.888], [9.299, 1.926, 15.657], [4.936, 0.892, 18.79], [1.464, 2.751, 18.717], [9.076, 3.048, 17.48], [7.146, 9.693, 22.064], [7.383, 4.04, 18.436], [5.818, 2.624, 18.231], [4.56, 7.943, 20.96], [6.779, 9.549, 16.929], [2.009, 8.145, 16.026], [9.341, 7.915, 12.623], [5.788, 8.197, 14.7], [5.673, 6.193, 20.675], [3.144, 2.694, 20.478], [0.753, 0.94, 22.49], [3.144, 6.196, 20.478], [2.718, 4.076, 15.236], [8.443, 4.444, 22.439], [6.486, 5.788, 18.633], [1.898, 6.19, 22.065], [6.002, 4.444, 22.489], [0.423, 9.692, 20.677], [2.54, 6.364, 16.878], [7.147, 6.192, 22.065], [1.898, 2.691, 22.065], [1.592, 10.172, 16.559], [7.147, 2.692, 22.065], [0.752, 4.441, 22.493], [3.193, 4.443, 22.433], [3.83, 8.969, 16.974], [3.342, 2.588, 17.605], [8.394, 2.694, 20.481], [5.492, 8.073, 16.699], [7.904, 6.883, 17.415], [3.194, 7.944, 22.436], [9.81, 7.941, 20.965], [4.561, 4.444, 20.961], [4.654, 2.65, 13.744], [2.239, 4.627, 18.555], [10.15, 4.384, 18.871], [1.024, 6.208, 18.396], [0.422, 6.191, 20.678], [4.913, 4.446, 18.839], [1.966, 0.765, 18.835], [9.731, 8.041, 18.957], [0.422, 2.692, 20.68], [3.401, 0.474, 17.437], [7.449, 1.679, 17.488], [9.992, 1.269, 18.846], [0.754, 7.941, 22.49], [1.899, 9.69, 22.064], [9.81, 4.441, 20.966], [4.159, 0.903, 15.646], [8.443, 7.944, 22.44], [8.444, 0.942, 22.438], [5.39, 5.985, 16.89], [7.947, 8.818, 18.456], [4.562, 0.945, 20.962], [0.496, 9.931, 18.263], [5.672, 9.694, 20.674], [6.074, 7.863, 18.793], [8.394, 6.195, 20.48], [9.236, 9.8, 17.21], [3.848, 4.39, 13.787], [5.494, 3.179, 16.186], [1.649, 0.122, 11.998], [4.685, 10.469, 9.849], [8.557, 4.613, 16.163], [6.541, 1.09, 14.656], [3.124, 8.377, 8.733], [3.245, 7.674, 14.494], [2.4, 7.854, 11.31], [6.432, 9.761, 12.821], [1.556, 8.181, 18.196], [6.306, 4.914, 15.295], [0.896, 2.794, 14.618], [0.613, 2.954, 16.975]]}, "notes_on_the_results": {"known_limit": "Where our DFT code holds a lanthanide's 4f shell in the core, it uses pslibrary's PAW files with an added f projector. That projector was set by agreement with VASP, so a repeat in VASP isn't wholly independent. "}, "run_times": ["melt and quench of 2 cells with the learned potential PET-MAD, 64 runs (158 atoms): 2,025 to 6,160 s each on 4 vCPUs (AMD EPYC, Intel Xeon).", "r²SCAN relaxation in our DFT code, 128 runs (158 atoms): 114 to 981 s each on 16 vCPUs (AMD EPYC, Intel Xeon).", "HSE06 single point in our DFT code, 4 runs (158 atoms): 711 to 928 s each on 16 vCPUs (Intel Xeon)."]}